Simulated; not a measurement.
{"title": "HF breaking the last Si–Si back bond of (*Si)SiF₃, on Si(100)-(2×1), with one F on each dimer atom (after 2 F₂)", "sort": "cleavage of the last back bond", "process": "chemical etching, by neutral molecules or atoms in a vacuum, with no ions, light or solvent", "equation": "(*Si)SiF₃ + HF(g) → *SiH + SiF₄(g)", "notation": "A star marks an atom that is bound to the rest of the solid, a dot a dangling bond, and (g) one molecule or atom in the gas.", "surface": "Si(100)-(2×1), with one F on each dimer atom. Ge took the place of one of the Si atoms that bind the reacting atom to the solid. The surface had already been through (*Ge)(*Si)(*SiF)SiF + F₂(g) → (*Ge)(*Si)SiF₂ + *SiF₂. Then came (*Ge)(*Si)SiF₂ + F₂(g) → (*Si)SiF₃ + *GeF. Each earlier step gave the lowest such product that a search found, whatever its barrier.", "molecules": ["HF, hydrogen fluoride"], "series": [{"series": "A molecule breaks one of a surface atom's bonds (the proton's relay: none; the surface: Si(100)-(2×1), with one F on each dimer atom; the site: 1; the bond: to *Si (a back bond); the atom's end groups: F₃; the atom's bonds to the solid: 1; the earlier steps: 2 × F₂; the atom's replaced neighbours: 1 Ge)", "what_changes": "the etchant", "here": "HF"}, {"series": "A molecule breaks one of a surface atom's bonds (the etchant: HF; the proton's relay: none; the surface: Si(100)-(2×1), with one F on each dimer atom; the site: 1; the atom's end groups: F₃; the atom's bonds to the solid: 1; the earlier steps: 2 × F₂; the kind of bond: one to the solid)", "what_changes": "the atom's replaced neighbours", "here": "1 Ge, bond to *Si (a back bond)"}, {"series": "A molecule breaks one of a surface atom's bonds (the etchant: HF; the proton's relay: none; the surface: Si(100)-(2×1), with one F on each dimer atom; the site: 1; the atom's end groups at first: F; the atom's replaced neighbours: 1 Ge; the kind of bond: one to the solid; the earlier steps' gas: F₂)", "what_changes": "the number of earlier steps on that atom, and where an atom has unlike bonds the one that breaks", "here": "2, (*Si)SiF₃, bond to *Si (a back bond)"}, {"series": "A molecule breaks one of a surface atom's bonds (the etchant: HX; the proton's relay: none; the surface: Si(100)-(2×1), with one X on each dimer atom; the site: 1; the bond: to *Si (a back bond); the atom's end groups: X₃; the atom's bonds to the solid: 1; the earlier steps: 2 × X₂; the atom's replaced neighbours: 1 Ge)", "what_changes": "the halogen X", "here": "F"}], "method": {"slab": "The slab was cut from the bulk crystal, with 7 atomic layers and an H-capped back. The lowest 2 layers and their H are held. For this record DFT relaxed all but the 32 held atoms of the slab's 84 (GeSi₅₅H₁₆F₁₂), in a periodic cell of 10.87 by 10.87 Å at 90° (1.18 nm²) that is 25 Å high.", "dft": "Plane-wave PAW DFT, with a cutoff of 570 eV (around which the plane waves fade out), a 2×2 mesh of k-points shifted from Γ by 0.5 and 0.5 of a step, Gaussian smearing of 0.01 eV and a dipole correction. Each gas is one molecule in a box, at the same cutoff. Structures were converged on r²SCAN+rVV10's own forces, to 0.03 eV/Å unless a doubt says otherwise, by our optimiser, in which a learned potential only chooses the next point. Each energy is then a single point with a search for lower electronic states, magnetic ones included. The values in HSE06-D3(BJ), rev-vdW-DF2, RPBE and ωB97M-V are such single points on r²SCAN+rVV10's structures, and not those methods' own minima or saddles. RPBE has no dispersion term, so can put a state that dispersion binds, as it does a large adsorbed molecule, far too high.", "search": "Paths were searched with the potential PET-MAD (PET-MAD-S 1.6, learned from r²SCAN without spin), with D3(BJ) added. From 1 choice of reacting atoms it relaxed 96 poses with the bonds half made, tried to climb from 3 of them to saddles, and drove the bonds from 26 other starts, and found 1 path. One of the lowest paths was then tried in DFT. Each saddle has a negative curvature in DFT, and was followed down on both sides. A lower path, or another reaction altogether, may exist. Any barrier between the gas and the path's start wasn't searched for in DFT. Beside those counts, a second search from 22 new starts, with another learned potential, offered DFT no further path. The lowest product was also sought by a second search, from new starts.", "clusters": "A value “on a cluster” is the slab's in ωB97M-V, plus the named method's less ωB97M-V's on H13F5GeSi5, which is cut from each structure around the reacting atoms, with H on its 12 cut bonds. A gas is its own cluster. Those runs are the DFT code's, all-electron and scalar-relativistic, with the functionals in x2c-TZVPPall with added diffuse functions, and with no counterpoise correction. CCSD(T) is on restricted Hartree–Fock orbitals, with a frozen core and frozen natural orbitals, in x2c-TZVPPall, and MP2 adds the step to x2c-QZVPPall with diffuse functions, without extrapolating. Whatever the cluster leaves out, such as most of a molecule's binding by dispersion, stays the hybrid's. As a test of the cut, the change from r²SCAN+rVV10 to ωB97M-V in the barrier differs by 0.01 eV between cluster and slab, or 1% of that value.", "zero_point_terms": "They are harmonic, from the vibrations of 11 atoms at and around the reacting bonds, with all the others held.", "warnings": "The optimiser's points go through the program's interface for dynamics, which can warn of a trajectory's energy whenever the search jumps to an unrelated structure. A real change of electronic state at a given structure shows against its single point, and is then listed as a doubt."}, "known_errors": ["Where 17 saddles from the same search were set against experiments, mostly for small molecules on silicon and metals, r²SCAN+rVV10's energy from the gas was off by 0.38 eV on average (70% of their mean size), and too low in 16. Against seven measured activation energies of eliminations from silanes, halodisilanes and germanes in the gas, r²SCAN+rVV10 with zero-point terms was off by 0.18 eV on average (8%), and missed our mark on the changes between like reactions (0.28 eV off, or about 100% of their mean size). On those molecules ωB97M-V (7%) and CCSD(T) (5%) met our marks. The highest step of one atom's removal didn't predict the measured activation energies of eight whole etches of Si and SiO₂, and missed our mark. Three of those, all by halogens or their atoms, had a stage for which no path to a stable product was found, and the other five were off by 0.8 eV on average (about 80%).", "In a random 44 steps with a whole barrier, a harder search from another seed moved that by a mean 0.04 eV (3%), and lowered no highest saddle by over 0.05 eV, but in two it found only a barrier 0.3 or 0.5 eV (5 or 48%) higher. Of eight with a partial or stray path, it lowered one by 1.05 eV (75% of those barriers' mean). Of 11 with no barrier, it gave a saddle in one. ", "Energies are electronic ones, extrapolated to no smearing, with no zero-point, thermal or entropy terms and no spin–orbit coupling. They hold for this slab and coverage, and the slab's size wasn't varied for this case.", "A surface that earlier steps prepared may not be in its lowest form. ", "The earlier steps leave the group in a pit, where its neighbours' new atoms can press on it, and its leaving relieves that strain. "], "reacting_bonds": {"mechanism_searched": "The reacting Si atom gains F, and the Si atom from which it parts gains H.", "site_and_mechanism": "directly", "bonds_to_form": ["Si49–F85", "Si41–H86"], "bonds_to_break": ["F85–H86", "Si49–Si41"]}, "outcome": "One saddle was found on the path.", "values": [{"quantity": "barrier", "definition": "The energy of the saddle less that of the path's start.", "eV": {"r²SCAN+rVV10": 1.36, "CCSD(T) on a cluster": 1.77, "HSE06-D3(BJ)": 1.5, "rev-vdW-DF2": 1.31, "RPBE": 1.34, "ωB97M-V": 1.6}, "agreement": "The slab's 4 methods with dispersion span 0.29 eV, or 21% of r²SCAN+rVV10's value.", "zero_point_term_to_add_eV": {"r²SCAN+rVV10": -0.08}}, {"quantity": "saddle's energy from the gas", "definition": "The energy of the saddle less that of the reactants apart. It's negative where the saddle lies below the gas's level.", "eV": {"r²SCAN+rVV10": 1.04, "CCSD(T) on a cluster": 1.47, "HSE06-D3(BJ)": 1.31, "rev-vdW-DF2": 1.1, "RPBE": 1.55, "ωB97M-V": 1.27}, "agreement": "The slab's 4 methods with dispersion agree on the sign, and span 0.27 eV, or 26% of r²SCAN+rVV10's value. RPBE, without dispersion, has the same sign as r²SCAN+rVV10.", "zero_point_term_to_add_eV": {"r²SCAN+rVV10": -0.03}}, {"quantity": "reverse barrier", "definition": "The energy of the saddle less that of the path's end.", "eV": {"r²SCAN+rVV10": 2.81, "CCSD(T) on a cluster": 3.3, "HSE06-D3(BJ)": 2.95, "rev-vdW-DF2": 2.73, "RPBE": 3.31, "ωB97M-V": 2.99}, "agreement": "The slab's 4 methods with dispersion span 0.26 eV, or 9% of r²SCAN+rVV10's value.", "zero_point_term_to_add_eV": {"r²SCAN+rVV10": -0.07}}, {"quantity": "largest rise", "definition": "Each method's own largest rise from one state to a later one, between the reactants and the products, among the states that it calculated. In r²SCAN+rVV10 it's from the path's start to the saddle.", "eV": {"r²SCAN+rVV10": 1.36, "CCSD(T) on a cluster": 1.77, "HSE06-D3(BJ)": 1.5, "rev-vdW-DF2": 1.31, "RPBE": 1.55, "ωB97M-V": 1.6}, "agreement": "The slab's 4 methods with dispersion span 0.29 eV, or 21% of r²SCAN+rVV10's value.", "zero_point_term_to_add_eV": {"r²SCAN+rVV10": -0.08}}, {"quantity": "adsorption energy", "definition": "The energy of the path's start less that of the reactants apart. It's negative where the gas binds, before it reacts. Only places near the reacting sites were searched.", "eV": {"r²SCAN+rVV10": -0.32, "CCSD(T) on a cluster": -0.3, "HSE06-D3(BJ)": -0.19, "rev-vdW-DF2": -0.2, "RPBE": 0.21, "ωB97M-V": -0.32}, "agreement": "The slab's 4 methods with dispersion agree on the sign, and span 0.13 eV, or 41% of r²SCAN+rVV10's value. RPBE, without dispersion, has the opposite sign to r²SCAN+rVV10.", "zero_point_term_to_add_eV": {"r²SCAN+rVV10": 0.05}}, {"quantity": "reaction energy", "definition": "The energy of the products apart less that of the reactants apart. It's negative where the step releases energy. The surface after was relaxed from this path's end, and may not be in its lowest form.", "eV": {"r²SCAN+rVV10": -1.32, "CCSD(T) on a cluster": -1.44, "HSE06-D3(BJ)": -1.27, "rev-vdW-DF2": -1.31, "RPBE": -1.99, "ωB97M-V": -1.29}, "agreement": "The slab's 4 methods with dispersion agree on the sign, and span 0.05 eV, or 4% of r²SCAN+rVV10's value. RPBE, without dispersion, has the same sign as r²SCAN+rVV10.", "zero_point_term_to_add_eV": {"r²SCAN+rVV10": 0.01}}, {"quantity": "reaction energy before anything leaves", "definition": "The energy of the path's end less that of the reactants apart.", "eV": {"r²SCAN+rVV10": -1.77, "CCSD(T) on a cluster": -1.83, "HSE06-D3(BJ)": -1.65, "rev-vdW-DF2": -1.63, "RPBE": -1.76, "ωB97M-V": -1.71}, "agreement": "The slab's 4 methods with dispersion agree on the sign, and span 0.14 eV, or 8% of r²SCAN+rVV10's value. RPBE, without dispersion, has the same sign as r²SCAN+rVV10.", "zero_point_term_to_add_eV": {"r²SCAN+rVV10": 0.04}}, {"quantity": "desorption energy of what leaves", "definition": "The energy of the products apart less that of the path's end. It includes the surface's relaxation afterwards, and no barrier to it was searched for.", "eV": {"r²SCAN+rVV10": 0.44, "CCSD(T) on a cluster": 0.39, "HSE06-D3(BJ)": 0.37, "rev-vdW-DF2": 0.32, "RPBE": -0.23, "ωB97M-V": 0.43}, "agreement": "The slab's 4 methods with dispersion agree on the sign, and span 0.12 eV, or 27% of r²SCAN+rVV10's value. RPBE, without dispersion, has the opposite sign to r²SCAN+rVV10.", "zero_point_term_to_add_eV": {"r²SCAN+rVV10": -0.02}}], "rate_constants": {"about": "log₁₀ of rates in s⁻¹ over one saddle at one site, by harmonic transition-state theory. Each takes its method's energies, and r²SCAN+rVV10's quantum vibrations of the atoms that the zero-point terms cover, with those under 50 cm⁻¹ raised to that. The spread is that of the methods with dispersion. It isn't the whole error, since tunnelling, other paths, anharmonic motion and the other atoms' entropy are left out. None is given where a barrier is too low for the theory, or from a molecule that the method binds by under 3kT. They haven't been checked against measurements, and aren't rates of growth or etching.", "tables": [{"of": "From the gas over the saddle. It's for a free site and an ideal gas at 1 Torr, and holds while adsorbed molecules mostly desorb again. None is given where they would mostly fill the site.", "rates": [{"celsius": 25, "log10_per_second": {"r²SCAN+rVV10": -14.4, "CCSD(T) on a cluster": -21.5, "HSE06-D3(BJ)": -18.8, "rev-vdW-DF2": -15.3, "RPBE": -22.8, "ωB97M-V": -18.2}, "spread_in_decades": 7.1}, {"celsius": 250, "log10_per_second": {"r²SCAN+rVV10": -7.2, "CCSD(T) on a cluster": -11.2, "HSE06-D3(BJ)": -9.7, "rev-vdW-DF2": -7.7, "RPBE": -12.0, "ωB97M-V": -9.4}, "spread_in_decades": 4.0}, {"celsius": 600, "log10_per_second": {"r²SCAN+rVV10": -3.3, "CCSD(T) on a cluster": -5.7, "HSE06-D3(BJ)": -4.8, "rev-vdW-DF2": -3.6, "RPBE": -6.2, "ωB97M-V": -4.6}, "spread_in_decades": 2.4}]}, {"of": "From the path's start over the saddle. The molecule can desorb instead, so this doesn't rank gases by how readily they react.", "rates": [{"celsius": 25, "log10_per_second": {"r²SCAN+rVV10": -9.8, "CCSD(T) on a cluster": -16.7, "HSE06-D3(BJ)": -12.2, "rev-vdW-DF2": -8.9, "RPBE": null, "ωB97M-V": -13.8}, "spread_in_decades": 7.8}, {"celsius": 250, "log10_per_second": {"r²SCAN+rVV10": -0.7, "CCSD(T) on a cluster": -4.6, "HSE06-D3(BJ)": -2.1, "rev-vdW-DF2": -0.2, "RPBE": null, "ωB97M-V": -3.0}, "spread_in_decades": 4.4}, {"celsius": 600, "log10_per_second": {"r²SCAN+rVV10": 4.1, "CCSD(T) on a cluster": 1.7, "HSE06-D3(BJ)": null, "rev-vdW-DF2": null, "RPBE": null, "ωB97M-V": 2.8}}]}, {"of": "Backwards from the path's end over the saddle. The molecule can desorb instead, so this doesn't rank gases by how readily they react.", "rates": [{"celsius": 25, "log10_per_second": {"r²SCAN+rVV10": -34.8, "CCSD(T) on a cluster": -43.1, "HSE06-D3(BJ)": -37.3, "rev-vdW-DF2": -33.5, "RPBE": null, "ωB97M-V": -37.9}, "spread_in_decades": 9.6}, {"celsius": 250, "log10_per_second": {"r²SCAN+rVV10": -14.9, "CCSD(T) on a cluster": -19.6, "HSE06-D3(BJ)": -16.2, "rev-vdW-DF2": -14.1, "RPBE": null, "ωB97M-V": -16.6}, "spread_in_decades": 5.5}, {"celsius": 600, "log10_per_second": {"r²SCAN+rVV10": -4.2, "CCSD(T) on a cluster": -7.0, "HSE06-D3(BJ)": -5.0, "rev-vdW-DF2": -3.8, "RPBE": null, "ωB97M-V": -5.2}, "spread_in_decades": 3.2}]}]}, "notes": ["A separate search over sites and conformers found no product of this equation alone that lies more than 0.05 eV below this path's."], "states": {"about": "All of these are r²SCAN+rVV10's, unless a key names another method. An atom's number is its place in the cell, and a bonded neighbour is any atom within about 1.3 times the sum of the covalent radii, which at a saddle can be a mere contact. Energies count from the surface before the step, with any arriving gas far away. An imaginary wavenumber is from DFT's curvature along a direction that the optimiser's model gave, so its size is a lower limit. Stiff vibrations are the harmonic ones above 1300 cm⁻¹, of the atoms around the reacting bonds alone. Bader's charges are left out where their basins were doubtful, and on a slab with covalent bonds between like atoms, where their signs can mislead. Löwdin's are on another scale, and are too positive by the electrons that their orbitals miss, as their mean shows. A slab's gap and edges are those of the whole thin slab at its k-points, surface states and underside included, so they aren't the material's own. Those points omit Γ, so they can overstate even the slab's gap, and serve only to compare states. Where a molecule has no bound empty level, its LUMO is a state of its box. The dipole is the whole cell's, and is positive where its positive end is on top.", "in_order": [{"state": "the surface before the step", "is": "a minimum", "lengths_Å": {"Si49–Si41": 2.33}, "bonded_neighbours_Å": {"Si41": "Si49 2.33, Si50 2.35, Si34 2.36, Si37 2.36", "Si49": "F73 1.57, F81 1.60, F83 1.60, Si41 2.33"}, "loewdin_charges_e": {"Si41": -0.1, "Si49": 1.7, "mean of all atoms": 0.05}, "gap_eV": {"r²SCAN+rVV10": 1.62, "HSE06-D3(BJ)": 2.08}, "band_edges_from_the_vacuum_eV": {"r²SCAN+rVV10": {"highest_filled": -6.91, "lowest_empty": -5.29}, "HSE06-D3(BJ)": {"highest_filled": -7.3, "lowest_empty": -5.23}}, "dipole_e_Å": -1.1}, {"state": "the arriving gas", "is": "a molecule of HF", "lengths_Å": {"F85–H86": 0.92}, "stiff_vibrations_per_cm": [4095], "bonded_neighbours_Å": {"F85": "H86 0.92", "H86": "F85 0.92"}, "loewdin_charges_e": {"F85": -0.46, "H86": 0.53, "mean of all atoms": 0.04}, "homo_lumo_gap_eV": {"r²SCAN+rVV10": 9.73, "HSE06-D3(BJ)": 10.74}}, {"state": "the path's start", "is": "a minimum", "energy_eV": -0.32, "lengths_Å": {"Si49–F85": 4.89, "Si41–H86": 6.64, "F85–H86": 0.93, "Si49–Si41": 2.33}, "stiff_vibrations_per_cm": [3957], "bonded_neighbours_Å": {"Si41": "Si49 2.33, Si34 2.35, Si50 2.35, Si37 2.36", "Si49": "F73 1.57, F83 1.60, F81 1.60, F84 2.27, Si41 2.33", "F85": "H86 0.93", "H86": "F85 0.93"}, "loewdin_charges_e": {"Si41": -0.1, "Si49": 1.7, "F85": -0.43, "H86": 0.53, "mean of all atoms": 0.04}, "gap_eV": {"r²SCAN+rVV10": 1.62, "HSE06-D3(BJ)": 2.08}, "dipole_e_Å": -0.89}, {"state": "the saddle", "is": "a saddle", "energy_eV": 1.04, "lengths_Å": {"Si49–F85": 2.09, "Si41–H86": 1.95, "F85–H86": 1.07, "Si49–Si41": 2.68}, "angles_deg": {"H86–F85–Si49": 70, "Si41–Si49–F85": 77, "F85–H86–Si41": 165, "Si49–Si41–H86": 48}, "imaginary_wavenumber_per_cm": 397, "stiff_vibrations_per_cm": [1711], "bonded_neighbours_Å": {"Si41": "Si34 2.35, Si50 2.36, Si37 2.36, Si49 2.68", "Si49": "F81 1.58, F83 1.60, F73 1.60, F84 1.81, F85 2.09, Si41 2.68", "F85": "H86 1.07, Si49 2.09", "H86": "F85 1.07"}, "loewdin_charges_e": {"Si41": -0.17, "Si49": 1.9, "F85": -0.41, "H86": 0.32, "mean of all atoms": 0.04}, "gap_eV": {"r²SCAN+rVV10": 1.53, "HSE06-D3(BJ)": 1.98}, "dipole_e_Å": -1.23, "other_bonds_since_the_reactants": "Si49–F84 formed"}, {"state": "the path's end", "is": "a minimum", "energy_eV": -1.77, "lengths_Å": {"Si49–F85": 1.58, "Si41–H86": 1.48, "F85–H86": 2.67, "Si49–Si41": 4.16}, "stiff_vibrations_per_cm": [2260], "bonded_neighbours_Å": {"Si41": "H86 1.48, Si37 2.33, Si50 2.33, Si34 2.35", "Si49": "F81 1.55, F83 1.56, F73 1.56, F85 1.58", "F85": "Si49 1.58", "H86": "Si41 1.48"}, "loewdin_charges_e": {"Si41": 0.1, "Si49": 2.15, "F85": -0.48, "H86": -0.01, "mean of all atoms": 0.04}, "gap_eV": {"r²SCAN+rVV10": 1.62, "HSE06-D3(BJ)": 2.09}, "dipole_e_Å": -0.98}, {"state": "the surface after the step", "is": "a minimum", "lengths_Å": {"Si41–H86": 1.48}, "stiff_vibrations_per_cm": [2238], "bonded_neighbours_Å": {"Si41": "H86 1.48, Si50 2.33, Si37 2.34, Si34 2.35", "H86": "Si41 1.48"}, "loewdin_charges_e": {"Si41": 0.08, "H86": 0.01, "mean of all atoms": 0.04}, "gap_eV": {"r²SCAN+rVV10": 1.62, "HSE06-D3(BJ)": 2.08}, "band_edges_from_the_vacuum_eV": {"r²SCAN+rVV10": {"highest_filled": -6.79, "lowest_empty": -5.17}, "HSE06-D3(BJ)": {"highest_filled": -7.17, "lowest_empty": -5.09}}, "dipole_e_Å": -1.02}, {"state": "the leaving gas", "is": "a molecule of SiF₄", "lengths_Å": {"Si49–F85": 1.56}, "bonded_neighbours_Å": {"Si49": "F83 1.56, F85 1.56, F81 1.56, F73 1.56", "F85": "Si49 1.56"}, "loewdin_charges_e": {"Si49": 2.19, "F85": -0.47, "mean of all atoms": 0.06}, "homo_lumo_gap_eV": {"r²SCAN+rVV10": 10.51, "HSE06-D3(BJ)": 11.53}}]}, "structures": {"about": "Positions in Å of the reacting groups and the atoms that hold them, with the vacuum along +z. The minima and saddles are r²SCAN+rVV10's. The slab is periodic in its plane, so two bonded atoms may be printed a cell apart.", "the path's start": "Si34 2.74 8.21 12.42; Si37 5.34 5.40 12.37; Si41 4.13 6.89 13.76; Si49 2.79 6.51 15.63; Si50 5.97 7.78 14.90; F73 3.37 5.70 16.85; F81 1.23 6.20 15.47; F83 2.72 8.02 16.13; F84 2.75 4.46 14.66; F85 -1.42 4.01 15.54; H86 -1.36 4.10 16.46", "the saddle": "Si34 2.76 8.22 12.41; Si37 5.34 5.43 12.38; Si41 4.10 6.87 13.79; Si49 3.12 5.78 16.04; Si50 5.96 7.74 14.95; F73 4.63 5.36 16.31; F81 2.23 5.01 17.10; F83 3.07 7.26 16.62; F84 2.83 4.41 14.88; F85 1.40 6.40 15.02; H86 2.28 6.64 14.44", "the path's end": "Si34 2.72 8.15 12.45; Si37 5.46 5.43 12.25; Si41 4.18 6.76 13.68; Si49 2.45 6.90 17.45; Si50 5.92 7.65 14.94; F73 3.66 5.92 17.47; F81 1.12 6.11 17.60; F83 2.58 7.93 18.61; F84 1.84 4.84 15.14; F85 2.47 7.69 16.09; H86 3.45 5.78 14.51"}, "run_times": ["r²SCAN+rVV10 relaxation, with the learned potential PET-MAD choosing the steps, 16 runs (80 to 86 atoms): 34 to 234 s each on 16 vCPUs (AMD EPYC, Intel Xeon).", "r²SCAN+rVV10 single point, with a search for lower electronic states, 19 runs (80 to 86 atoms): 53 to 147 s each on 16 vCPUs (AMD EPYC, Intel Xeon).", "search for the lowest product with the learned potential PET-MAD and D3(BJ), 3 runs (82 to 86 atoms): 93 to 468 s each on 16 vCPUs (AMD EPYC).", "r²SCAN+rVV10 relaxation of a molecule in the DFT code, with the learned potential PET-MAD choosing the steps, 4 runs (2 to 5 atoms): 11 to 25 s each on 8 vCPUs (AMD EPYC).", "r²SCAN+rVV10 single point of a molecule in the DFT code, with a search for lower electronic states, 4 runs (2 to 5 atoms): 17 to 21 s each on 8 vCPUs (AMD EPYC).", "relaxations with the learned potential PET-MAD and D3(BJ) (84 atoms): 234 s on 8 vCPUs (AMD EPYC).", "search for the step's paths with the learned potential PET-MAD and D3(BJ) (86 atoms): 4,702 s on 16 vCPUs (AMD EPYC).", "starts for a second search with the learned potential PET-MAD and D3(BJ) (86 atoms): 317 s on 8 vCPUs (AMD EPYC).", "searches for saddles and their ends with a learned potential, and not DFT (86 atoms): 147 s on one shared H100.", "r²SCAN+rVV10 search for saddles and their ends in the DFT code, with the learned potential PET-MAD choosing the steps (86 atoms): 1,167 s on 16 vCPUs (Intel Xeon).", "first guesses at the step's saddles with the learned potential PET-MAD and D3(BJ) (86 atoms): 328 s on 16 vCPUs (AMD EPYC).", "relaxations with a learned potential, and not DFT (81 atoms): 14 s on one shared H100.", "checks of the proposed structures with the learned potential PET-MAD and D3(BJ) (86 atoms): 35 s on 8 vCPUs (AMD EPYC).", "rev-vdW-DF2 single point of a molecule in the DFT code, with a search for lower electronic states, 2 runs (2 to 5 atoms): 9 to 17 s each on 8 vCPUs (AMD EPYC).", "RPBE single point of a molecule in the DFT code, with a search for lower electronic states, 2 runs (2 to 5 atoms): 6 to 10 s each on 8 vCPUs (AMD EPYC).", "HSE06-D3(BJ) single point of a molecule in the DFT code, with a search for lower electronic states, 2 runs (2 to 5 atoms): 12 to 16 s each on 8 vCPUs (AMD EPYC).", "ωB97M-V single point of a molecule in the DFT code, with a search for lower electronic states, 2 runs (2 to 5 atoms): 30 to 40 s each on 8 vCPUs (AMD EPYC).", "rev-vdW-DF2 single point, with a search for lower electronic states (84 atoms): 39 s on 16 vCPUs (AMD EPYC).", "RPBE single point, with a search for lower electronic states (84 atoms): 44 s on 16 vCPUs (AMD EPYC).", "HSE06-D3(BJ) single point, with a search for lower electronic states (84 atoms): 14 s on one H200.", "ωB97M-V single point, with a search for lower electronic states (84 atoms): 35 s on one H200.", "rev-vdW-DF2 single points on 4 structures in the DFT code, with a search for lower electronic states (86 atoms): 185 s on 16 vCPUs (AMD EPYC).", "RPBE single points on 4 structures in the DFT code, with a search for lower electronic states (86 atoms): 168 s on 16 vCPUs (AMD EPYC).", "HSE06-D3(BJ) single points on 4 structures in the DFT code, with a search for lower electronic states (86 atoms): 59 s on one H200.", "ωB97M-V single points on 4 structures in the DFT code, with a search for lower electronic states (86 atoms): 149 s on one H200.", "r²SCAN+rVV10 force constants by finite differences in the DFT code, 5 runs (81 to 86 atoms): 566 to 1,164 s each on 16 vCPUs (AMD EPYC 9755).", "r²SCAN+rVV10 force constants by finite differences in the DFT code, 2 runs (2 to 5 atoms): 25 to 86 s each on 8 vCPUs (AMD EPYC).", "single points of a molecule or a capped cluster in HSE06-D3(BJ), ωB97M-V, r²SCAN+rVV10, in a triple-zeta basis, in the DFT code, 7 runs (2 to 24 atoms): 3 to 28 s each on 8 vCPUs (AMD EPYC).", "CCSD(T) of a molecule or a capped cluster in a triple-zeta basis, with MP2 in a quadruple-zeta one, in the DFT code, 4 runs (22 to 24 atoms): 93 to 264 s each on 32 vCPUs (AMD EPYC, Intel Xeon).", "CCSD(T) of a molecule or a capped cluster in a triple-zeta basis, with MP2 in a quadruple-zeta one, in the DFT code, 2 runs (2 to 5 atoms): 4 to 11 s each on 8 vCPUs (AMD EPYC).", "CCSD(T) of a molecule or a capped cluster in a triple-zeta basis, with MP2 in a quadruple-zeta one, in the DFT code (19 atoms): 101 s on 16 vCPUs (AMD EPYC)."]}